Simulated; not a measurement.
{"series": "cyclo[CH(O)CHCHCHCH]* + O* → cyclo[CCHCH(O)CHCH]* + OH*, on the clean faces of conductors", "what_changes": "the face", "about": "These values are gathered from the members' own records, and the series may have further members that aren't given here. A pair of members is compared in the methods that have both. The methods disagree on it if two put it in opposite orders, each by more than any stated margin, and it's otherwise too close to tell if one is within that margin. Signs are counted likewise. A percentage is null where the mean size is within the margin. Agreement between methods doesn't show that they're right.", "quantities": [{"quantity": "the reaction's energy, in eV", "methods_and_checks": ["Plane-wave PAW DFT. rev-vdW-DF2 made the structures and vibrations, from starts that learned potentials proposed, and r²SCAN+rVV10, optB88-vdW and RPBE are single points on those structures. optB88-vdW is close kin to rev-vdW-DF2, so their agreement shows little, and RPBE has no dispersion, so it binds large fragments too weakly. A star marks what is adsorbed. Each fragment is alone in its cell on a clean face, where a film that grows is crowded and rough. Energies are electronic, with no zero-point energy unless they say so. Against 9 binding energies of H, O and small molecules on Ru, Rh and Ir, derived from measurements, the mean absolute error was 0.33 eV (29% of the mean size) in rev-vdW-DF2, 0.49 (43%) in r²SCAN+rVV10, 0.33 (29%) in optB88-vdW and 0.29 (25%) in RPBE. In rev-vdW-DF2, all of them were too strong. RPBE's error is mostly that of NH₃ and two alkanes, which it binds too weakly or not at all. In rev-vdW-DF2, 7 differences between them of over 0.2 eV (0.61 on average) were 25% off, and 100% had the right sign. So rev-vdW-DF2 missed our pass mark (0.2 eV and 25%, with differences under 50% off and 85% right in sign). Trends between faces are barely tested. No measured case had a halogen, a precursor or a large ligand, or was on Mo or a compound."], "members": [{"member": "Ir(100)", "rev-vdW-DF2": 0.27, "r²SCAN+rVV10": 0.23, "optB88-vdW": 0.36, "RPBE": 0.33}, {"member": "Ir(211)", "rev-vdW-DF2": 0.68, "r²SCAN+rVV10": 0.7, "optB88-vdW": 0.73, "RPBE": 0.78}, {"member": "Mo(321)", "rev-vdW-DF2": 0.63, "r²SCAN+rVV10": 0.67, "optB88-vdW": 0.7, "RPBE": 0.87}, {"member": "Rh(100)", "rev-vdW-DF2": 0.42, "r²SCAN+rVV10": 0.42, "optB88-vdW": 0.48, "RPBE": 0.42}, {"member": "Ru(10-11)", "rev-vdW-DF2": 0.54, "r²SCAN+rVV10": 0.47, "optB88-vdW": 0.61, "RPBE": 0.55}, {"member": "W(110)", "rev-vdW-DF2": 1.1, "r²SCAN+rVV10": 1.14, "optB88-vdW": 1.12, "RPBE": 1.12}], "agreement": {"margin": 0.05, "all methods but RPBE": {"on_each_member's_sign": {"agree": 6, "disagree": 0}, "on_each_pair's_order": {"agree": 13, "disagree": 0, "too_close_to_tell": 2}}, "all methods": {"on_each_member's_sign": {"agree": 6, "disagree": 0}, "on_each_pair's_order": {"agree": 13, "disagree": 0, "too_close_to_tell": 2}}, "r²SCAN+rVV10 against rev-vdW-DF2": {"on_each_member's_sign": {"agree": 6, "disagree": 0}, "on_each_pair's_order": {"agree": 13, "disagree": 0, "too_close_to_tell": 2}, "mean_difference": -0.00167, "mean_absolute_difference_as_percent_of_the_mean_size": 5.8, "mean_absolute_difference_in_changes_between_members_as_percent_of_their_mean_size": 16.1}, "optB88-vdW against rev-vdW-DF2": {"on_each_member's_sign": {"agree": 6, "disagree": 0}, "on_each_pair's_order": {"agree": 14, "disagree": 0, "too_close_to_tell": 1}, "mean_difference": 0.06, "mean_absolute_difference_as_percent_of_the_mean_size": 9.9, "mean_absolute_difference_in_changes_between_members_as_percent_of_their_mean_size": 8.4}, "RPBE against rev-vdW-DF2": {"on_each_member's_sign": {"agree": 6, "disagree": 0}, "on_each_pair's_order": {"agree": 14, "disagree": 0, "too_close_to_tell": 1}, "mean_difference": 0.0717, "mean_absolute_difference_as_percent_of_the_mean_size": 11.8, "mean_absolute_difference_in_changes_between_members_as_percent_of_their_mean_size": 30.1}}}, {"quantity": "the barrier, as the rise from the reactants to the highest of them, the top and the products, in eV", "methods_and_checks": ["Plane-wave PAW DFT. rev-vdW-DF2 made the structures and vibrations, from starts that learned potentials proposed, and r²SCAN+rVV10, optB88-vdW and RPBE are single points on those structures. optB88-vdW is close kin to rev-vdW-DF2, so their agreement shows little, and RPBE has no dispersion, so it binds large fragments too weakly. A star marks what is adsorbed. Each fragment is alone in its cell on a clean face, where a film that grows is crowded and rough. Energies are electronic, with no zero-point energy unless they say so. Against 15 barriers of small molecules on Ru, Rh, Ir and NiAl, derived from measurements (three are those of functionals that match molecular beams, one of them RPBE), the mean absolute error was 0.41 eV (46% of the mean size) in rev-vdW-DF2, 0.50 (55%) in r²SCAN+rVV10, 0.35 (39%) in optB88-vdW and 0.16 (18%) in RPBE. On average rev-vdW-DF2 put the 7 from the gas 0.56 eV (77%) too low, the 5 splittings on the surface 0.29 eV (31%) too low and the 3 recombinations 0.28 eV (22%) too high. In rev-vdW-DF2, 29 differences between them of over 0.2 eV (0.87 on average) were 58% off, and 86% had the right sign. So rev-vdW-DF2 missed our pass mark (0.2 eV and 25%, with differences under 50% off and 85% right in sign). RPBE met it. Trends between faces are barely tested. No measured case had a halogen, a precursor or a large ligand, or was on Mo or a silicide."], "members": [{"member": "Ir(100)", "rev-vdW-DF2": 1.23, "r²SCAN+rVV10": 1.33, "optB88-vdW": 1.27, "RPBE": 1.2}, {"member": "Ir(211)", "rev-vdW-DF2": 2.1, "r²SCAN+rVV10": 2.16, "optB88-vdW": 2.17, "RPBE": 2.51}, {"member": "Mo(321)", "rev-vdW-DF2": 1.48, "r²SCAN+rVV10": 1.57, "optB88-vdW": 1.51, "RPBE": 1.56}, {"member": "Rh(100)", "rev-vdW-DF2": 1.43, "r²SCAN+rVV10": 1.54, "optB88-vdW": 1.52, "RPBE": 1.54}, {"member": "Ru(10-11)", "rev-vdW-DF2": 1.58, "r²SCAN+rVV10": 1.62, "optB88-vdW": 1.67, "RPBE": 1.67}, {"member": "W(110)", "rev-vdW-DF2": 1.61, "r²SCAN+rVV10": 1.71, "optB88-vdW": 1.67, "RPBE": 1.7}], "agreement": {"margin": 0.05, "all methods but RPBE": {"on_each_member's_sign": {"agree": 6, "disagree": 0}, "on_each_pair's_order": {"agree": 12, "disagree": 0, "too_close_to_tell": 3}}, "all methods": {"on_each_member's_sign": {"agree": 6, "disagree": 0}, "on_each_pair's_order": {"agree": 12, "disagree": 0, "too_close_to_tell": 3}}, "r²SCAN+rVV10 against rev-vdW-DF2": {"on_each_member's_sign": {"agree": 6, "disagree": 0}, "on_each_pair's_order": {"agree": 12, "disagree": 0, "too_close_to_tell": 3}, "mean_difference": 0.0833, "mean_absolute_difference_as_percent_of_the_mean_size": 5.3, "mean_absolute_difference_in_changes_between_members_as_percent_of_their_mean_size": 9.6}, "optB88-vdW against rev-vdW-DF2": {"on_each_member's_sign": {"agree": 6, "disagree": 0}, "on_each_pair's_order": {"agree": 13, "disagree": 0, "too_close_to_tell": 2}, "mean_difference": 0.0633, "mean_absolute_difference_as_percent_of_the_mean_size": 4.0, "mean_absolute_difference_in_changes_between_members_as_percent_of_their_mean_size": 9.2}, "RPBE against rev-vdW-DF2": {"on_each_member's_sign": {"agree": 6, "disagree": 0}, "on_each_pair's_order": {"agree": 13, "disagree": 0, "too_close_to_tell": 2}, "mean_difference": 0.125, "mean_absolute_difference_as_percent_of_the_mean_size": 8.6, "mean_absolute_difference_in_changes_between_members_as_percent_of_their_mean_size": 45.9}}}]}